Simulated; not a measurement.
{"formula": "TlSrUBr6", "space_group": "P-31c", "property": "orbital make-up of the electronic states", "method": {"name": "r²SCAN+U (U = 1 eV on uranium), with Löwdin's projections of the states", "program": "dft", "known_error": "We haven't tested it with a U on an f shell, and without a U another choice of orbitals often changes a share by 10 to 60% of itself, and typically moves a centre by 0.1 eV, or by 0.3 for an early metal's d and 0.7 for a metal's p."}, "notes": ["The DFT code projects the states on free atoms' orbitals, made orthogonal by Löwdin's method, and our own script averages over energy, so counts and shares are approximate.", "A shell's centre is the mean energy of the middle 80% of its filled states, over all its element's atoms, and its marks are the means around their 10% and 90% points. Its count includes its share of the bonds, so a formally empty shell has one too.", "Energies are from the valence-band top, and states are counted down to −12 eV, or −17 for Tl 6s, Tl 6p, U 6d and Br 4p. A shell may have gaps between its marks, so its centre is a mean and needn't be a level. Weight in a distant band can pull a mark far out, and the centre too.", "The U lowers the filled states of the shell that it acts on and raises the empty ones, so these figures depend on its size.", "In reality the 5f states of U are much changed by spin–orbit coupling and by correlation, which are left out, so their figures are only a rough guide.", "The shares of the highest filled and the lowest empty state are means over any states that are degenerate with them. Those within 0.3 eV can differ, since a flatter band nearby can outweigh that state.", "The rest of the states lies in shells that aren't named, such as most elements' outer s, or in no orbital, as between the atoms. Most metals' empty p shells aren't projected on, so their neighbours' counts and shares take in part of that weight.", "The empty d shell of Sr is projected on for the shares, and not for the counts.", "The d shells of Sr and U are wide enough to take in part of the neighbours' states, so their weight in the filled states can be too high.", "These states are calculated without spin–orbit coupling, which would split Br 4p and Tl 6p.", "The remaining notes are on the crystal's structure and ground state.", "The ground state's moments on uranium are the spins alone, without the orbital moments that spin–orbit coupling brings. The real moments on uranium, and their order, may be quite different, or they may vanish.", "In our tests on UO₂, CeO₂ and CeF₃, the gap in r²SCAN+U was about 1 to 3 eV too narrow (against the measured gaps in Chen and Kaltsoyannis, J. Phys. Chem. C 126, 11426, 2022; Lukens et al., Chemical Science, 2023; and Itoh et al., Journal of Luminescence, 2009).", "With spin–orbit coupling a gap in r²SCAN+U is usually too narrow, so it needn't be nearer the real one than the gap without.", "r²SCAN+U can choose the wrong magnetic order, or give one to a crystal that really has none."], "caution": "The crystal's structure or ground state is in some doubt; see the notes after the results.", "values": {"filled_shells": {"Tl 6s": {"electrons_per_atom": 2.0, "centre_eV": -5.1, "lower_mark_eV": -5.9, "upper_mark_eV": -2.3}, "Tl 6p": {"electrons_per_atom": 0.7, "centre_eV": null, "lower_mark_eV": null, "upper_mark_eV": -3.0}, "U 6d": {"electrons_per_atom": 1.7, "centre_eV": null, "lower_mark_eV": null, "upper_mark_eV": -3.1}, "U 5f": {"electrons_per_atom": 3.2, "centre_eV": -0.08, "lower_mark_eV": -1.7, "upper_mark_eV": 0.0}, "Br 4p": {"electrons_per_atom": 5.5, "centre_eV": -3.28, "lower_mark_eV": -4.1, "upper_mark_eV": -2.6}}, "shares_within_0.3_eV_of_the_valence_band_top_percent": {"U 5f": 95, "Br 4p": 4}, "shares_within_0.3_eV_of_the_conduction_band_bottom_percent": {"U 5f": 59, "U 6d": 17, "Tl 6p": 12, "Sr 4d": 4, "Br 4p": 3, "the rest": 4}, "shares_of_the_highest_filled_state_percent": {"U 5f": 94, "Br 4p": 5}, "shares_of_the_lowest_empty_state_percent": {"U 6d": 48, "Tl 6p": 26, "U 5f": 11, "Sr 4d": 8, "Br 4p": 3, "the rest": 4}, "other_spins_edge_below_the_valence_band_top_eV": 1.85, "other_spins_edge_above_the_conduction_band_bottom_eV": 0.35, "top_and_bottom_have_opposite_spins": false}, "structure": {"cell": {"a": 7.793, "c": 13.813}, "sites": [["Tl", "2b", 0, 0, 0], ["Sr", "2c", "1/3", "2/3", 0.25], ["U", "2d", "2/3", "1/3", 0.25], ["Br", "12i", 0.012, 0.3693, 0.6298]], "relaxed_in": "r²SCAN+U (U = 1 eV on uranium)", "starting_structure": "a calculated one from the Alexandria database"}, "ground_state": {"method": "r²SCAN+U", "program": "dft", "energy_above_hull_meV_per_atom": 38, "magnetic_order": "ferromagnetic", "kind_of_order_is_decided_in_this_method": false}, "notes_on_the_results": {"notes": ["Part of Tl 6p lies far down, among the s bands, which pull its lower mark down to −15.4 eV, and can pull its centre too, which comes out at −5.47 eV, so neither is given as a value.", "Part of U 6d lies far down, among the s bands, which pull its lower mark down to −15.5 eV, and can pull its centre too, which comes out at −5.22 eV, so neither is given as a value.", "The remaining notes are on the crystal's structure and ground state.", "The magnetic order is undecided, since the lowest states are too close to rank with confidence. The spins lie 7.8 Å or more apart and hardly couple, so they would be paramagnetic at all but the lowest temperatures.", "The gap depends on the order: in r²SCAN+U and on the same k-points, another state, with opposed spins and no net moment, has a gap that is 0.08 eV wider.", "The electrons with a U may settle in several states, and this is the lowest that a search found in this cell."]}, "run_times": {"this_property": ["r²SCAN+U single point with density of states, 2 runs (18 atoms, 48 k-points, 324-point k-mesh for the density of states, spin-polarised): 1.7 to 2.0 min each on 16 vCPUs (Intel Xeon).", "Of these, the runs added for the analysis of the shells (methods run: r²SCAN+U) used 33 vCPU-minutes.", "Of these, the runs added for the analysis of the band edges (methods run: r²SCAN+U) used 27 vCPU-minutes.", "A calculation may also rest on runs that weren't added for it."]}}